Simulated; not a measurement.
{"material": "amorphous Ge₂₈Se₅₃S₁₉", "nominal_atomic_percent": {"Ge": 28.0, "S": 19.0, "Se": 53.0}, "how_its_cells_were_made": "A learned potential (a NEP) cooled 6 melts of about 100 atoms (starting temperature 1200 K) at 0.7 K/ps, under 0.3 GPa, and another, PET-MAD, annealed them. VASP, in r²SCAN+rVV10 without spin, then relaxed each glass's atoms and volume at 0 K. The melts were cooled under a load, which was chosen to bring six trial glasses near their measured densities. So fast a quench leaves more disorder than a real glass has, and the composition may really crystallise or unmix.", "cell": "Number 4 of 6. One cell's values scatter about the glass's.", "atoms_in_the_cell": {"Ge": 28, "S": 19, "Se": 53}, "structure": {"method": "A learned potential's quench, last relaxed in r²SCAN+rVV10 by our DFT code.", "cubic_cell_side_angstrom": 14.513, "positions_angstrom": {"Ge": [[5.52, 7.1, 7.41], [7.54, 6.07, 10.2], [10.74, 7.2, 13.27], [9.88, 4.73, 0.41], [5.36, 5.67, 4.08], [0.41, 11.89, 10.26], [14.31, 7.2, 7.69], [6.73, 9.61, 9.7], [1.52, 8.7, 10.18], [1.51, 13.68, 8.29], [12.1, 1.37, 5.9], [7.48, 14.43, 1.3], [13.01, 0.01, 2.44], [4.6, 3.96, 9.08], [1.59, 4.61, 14.25], [10.54, 1.0, 0.03], [0.85, 1.08, 0.04], [3.91, 13.15, 5.97], [12.74, 9.09, 1.16], [1.53, 5.24, 10.67], [8.56, 12.45, 9.42], [2.29, 6.02, 2.26], [5.35, 13.12, 3.54], [2.71, 12.71, 1.0], [10.03, 1.03, 8.71], [7.61, 3.4, 2.8], [1.93, 9.42, 1.56], [6.5, 0.94, 9.2]], "S": [[0.14, 11.92, 8.03], [7.11, 12.49, 2.39], [0.25, 4.93, 12.51], [1.54, 13.6, 13.83], [1.53, 11.45, 2.42], [11.29, 9.26, 13.92], [9.21, 13.73, 0.11], [7.97, 1.2, 3.07], [4.62, 11.4, 4.75], [5.42, 0.12, 5.19], [8.56, 10.34, 8.61], [5.38, 2.3, 7.8], [3.94, 5.52, 7.62], [1.6, 8.47, 7.95], [2.02, 8.0, 3.28], [8.37, 1.98, 9.87], [0.43, 4.93, 1.62], [5.0, 9.05, 8.39], [0.51, 0.98, 2.25]], "Se": [[1.33, 0.77, 6.55], [2.41, 10.73, 10.9], [0.06, 6.29, 5.48], [5.14, 0.54, 11.09], [3.8, 13.0, 8.3], [2.59, 3.19, 10.11], [12.55, 3.41, 4.75], [3.28, 4.58, 3.85], [0.15, 3.99, 5.7], [10.81, 7.18, 10.88], [9.7, 5.15, 10.65], [8.59, 6.52, 14.04], [5.38, 7.77, 5.17], [6.25, 6.33, 1.99], [4.2, 9.47, 0.88], [7.14, 8.05, 11.42], [12.64, 9.51, 5.65], [13.68, 1.92, 13.07], [7.79, 12.32, 11.64], [11.13, 8.38, 4.23], [6.78, 3.99, 4.96], [14.03, 5.62, 9.43], [2.99, 7.05, 11.06], [4.15, 11.44, 14.13], [7.14, 13.59, 7.87], [12.01, 5.42, 14.18], [13.28, 1.3, 7.99], [11.73, 2.55, 9.26], [3.3, 6.19, 0.1], [12.2, 10.93, 2.57], [9.77, 1.1, 6.34], [0.94, 14.19, 10.55], [11.53, 1.81, 1.99], [5.87, 4.56, 10.97], [6.11, 4.14, 1.11], [9.25, 2.79, 13.68], [1.71, 13.45, 5.12], [12.36, 8.56, 7.77], [10.73, 13.35, 9.39], [5.65, 0.85, 0.08], [5.76, 11.4, 10.92], [12.15, 0.15, 12.98], [13.73, 8.63, 10.92], [12.36, 7.23, 2.61], [2.69, 2.51, 14.2], [0.28, 8.9, 14.46], [13.23, 10.9, 11.54], [12.73, 13.87, 4.7], [12.71, 12.66, 0.97], [9.66, 4.61, 2.75], [3.74, 14.38, 2.32], [7.69, 6.35, 7.87], [6.73, 1.54, 12.6]]}}, "density": {"method": "The volume that VASP's r²SCAN+rVV10 gave after the learned potential's quench.", "known_error": "It was about 4% under the measured density in 32 chalcogenide glasses and films.", "g_per_cm3": 3.71}, "thermal_conductivity": {"method": "Calculated by the harmonic theory of Allen and Feldman, in r²SCAN+rVV10 without spin, by our plane-wave PAW DFT code. That relaxed the cell's atoms again at its volume, to 0.003 eV/Å, and found its force constants by perturbation theory, at 300 eV and Γ. They were interpolated to 4×4×4 wavevectors, with the long-ranged forces of the Born charges. A mode's diffusivity sums its couplings to the others by the heat flux, and we gave that sum's delta function a Gaussian's standard deviation of 0.47 meV, which is four spacings of the lower half of the modes. The modes have Bose–Einstein statistics, and the structure is frozen at every temperature. Anharmonicity, the long free paths of sound waves, any electrons' heat and a film's interfaces are left out.", "known_error": "It usually reads low, and it failed its check on changes. For about 35 chalcogenide glasses and films at room temperature, it gave a median of about 0.75 of the measured value, and 0.6 to 1.15 for eight in ten. Most bulk selenides read about 0.7, as did Ge₂Sb₂Te₅, the best-measured film, while one laboratory's films and two Te-rich glasses mostly read high. It followed the changes among bulk Ge–Ga–Se glasses, but among like tellurides it did worse than assuming none. Other temperatures are unchecked, and many such glasses soften or crystallise below 600 K.", "at_300_k_w_per_m_k": 0.152, "along_x_y_and_z_at_300_k_w_per_m_k": [0.137, 0.17, 0.15], "by_temperature_w_per_m_k": {"100 K": 0.133, "150 K": 0.143, "200 K": 0.148, "250 K": 0.151, "300 K": 0.152, "400 K": 0.154, "500 K": 0.155, "600 K": 0.155}}, "dielectric_response": {"method": "Perturbation theory in r²SCAN+rVV10 by our DFT code, on one shifted k-point, with the ions' part from the harmonic modes at Γ. One soft mode can dominate that part in a cell.", "known_error": "These weren't checked against measurements, and defect levels in a quenched cell's gap can inflate them. In 99 chalcogenide cells the electronic constant was a median 6% above that of a method in VASP, and the static one 9%.", "electronic_dielectric_constant": 5.53, "static_dielectric_constant": 7.37, "mean_born_charges_e": {"Ge": 2.43, "S": -1.49, "Se": -0.75}}, "run_times": ["r²SCAN+rVV10 relaxation, perturbation theory with a field and Allen–Feldman sums in our DFT code (100 atoms): 874 s on 16 vCPUs (AMD EPYC)."]}